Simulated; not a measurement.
{"formula": "Ba2FeAs2O6", "space_group": "C2/m", "property": "phonon spectrum", "method": {"name": "harmonic phonons by finite displacements in r²SCAN+U", "program": "The DFT code for the forces and phonopy 4.13 for the interpolation, with our own scripts for the force constants and sums", "known_error": "In our tests of r²SCAN on magnetic insulators, mostly with a U, the highest optical frequency at Γ, without any longitudinal shift, was typically 1% from the measured one and at worst 35% (17 crystals), and the entropy, which lacks the spins' part, up to 22% too low (4)."}, "notes": ["The force constants are from frozen waves at 6 distinct wavevectors, on a superlattice that is at least 11 Å across.", "The LO–TO splitting is from Born charges and ε∞ found by perturbation theory with PBEsol+U, on the crystal as relaxed in PBEsol+U, with a U of 3.5 eV on Fe, so the longitudinal modes and the highest frequency are less sure than the rest.", "The sums over the modes are given whether or not the crystal survives to each temperature, and leave out anharmonicity, thermal expansion and the spins' part.", "An instability between the calculated wavevectors could be missed, as could a weak one to a uniform strain.", "The Debye temperature is that of a Debye spectrum with the same mean frequency, and can lie far from the usual one, which rests on the sound waves.", "The dispersion's lines are in the reciprocal axes of the conventional cell, and run from Γ up to the wave that doubles the primitive cell. A point with * is interpolated, which is least sure for the lowest branches, and can make a real mode imaginary. At ζ = 0 the longitudinal modes have their shift for that direction.", "Wavevectors q are in the reciprocal axes of the conventional cell.", "The remaining notes are on the crystal's structure and ground state.", "In our tests on oxides, the gap in r²SCAN with a U missed measured ones by 0.5 eV on average, and was about as often too wide as too narrow.", "r²SCAN+U can choose the wrong magnetic order, or give one to a crystal that really has none."], "caution": "Some of these results are doubtful; see the notes after them.", "structure": {"cell": {"a": 9.81, "b": 5.851, "c": 6.961, "beta": 92.38}, "sites": [["Ba", "4i", 0.3293, 0, 0.8286], ["Fe", "2a", 0, 0, 0], ["As", "4i", 0.3354, 0, 0.299], ["O", "4i", 0.1759, 0, 0.1693], ["O", "8j", 0.0888, 0.2728, 0.823]], "relaxed_in": "r²SCAN+U (U = 2.5 eV on Fe)", "starting_structure": "a calculated one from the Alexandria database"}, "values": {"has_imaginary_modes": null, "highest_frequency_cm-1": 801, "optical_frequencies_at_gamma_cm-1": [73, 80, 81, 102, 106, 111, 117, 121, 132, 143, 145, 147, 165, 174, 191, 192, 203, 262, 318, 326, 343, 345, 380, 405, 599, 626, 643, 653, 757, 796], "frequencies_at_zone_boundary_cm-1": {"q = (0, 0, 1/2)": [12, 13, 52, 73, 80, 81, 107, 111, 114, 117, 120, 131, 142, 145, 147, 166, 175, 190, 192, 213, 273, 317, 325, 343, 345, 405, 421, 599, 627, 643, 652, 781, 801], "q = (1, 0, 0)": [54, 63, 64, 85, 90, 107, 109, 110, 125, 129, 138, 155, 168, 174, 175, 180, 197, 200, 203, 222, 249, 310, 341, 356, 364, 396, 410, 627, 647, 653, 745, 764, 769], "q = (1, 0, 1/2)": [56, 74, 78, 84, 92, 108, 109, 113, 126, 128, 137, 154, 171, 174, 176, 180, 197, 200, 208, 218, 249, 310, 341, 353, 357, 406, 413, 628, 651, 652, 735, 762, 769], "q = (1/2, 1/2, 0)": [59, 62, 64, 87, 96, 99, 109, 110, 118, 131, 141, 146, 157, 166, 180, 184, 185, 190, 203, 215, 259, 318, 343, 351, 363, 396, 402, 606, 645, 657, 737, 772, 774], "q = (1/2, 1/2, 1/2)": [65, 70, 74, 88, 96, 100, 110, 114, 119, 132, 141, 145, 160, 165, 182, 184, 187, 192, 202, 212, 259, 317, 343, 350, 354, 405, 407, 607, 644, 659, 730, 762, 781]}, "dispersion_cm-1": {"(ζ, 0, 0)": {"ζ = 0": [0, 0, 0, 73, 80, 81, 102, 106, 111, 117, 124, 143, 143, 145, 147, 165, 189, 191, 192, 223, 277, 318, 343, 345, 357, 380, 405, 599, 626, 653, 727, 760, 796], "ζ = 1/2*": [27, 37, 80, 85, 91, 98, 103, 116, 117, 122, 134, 135, 142, 159, 165, 179, 183, 196, 204, 220, 263, 314, 343, 352, 363, 386, 407, 621, 626, 654, 739, 756, 787], "ζ = 1": [54, 63, 64, 85, 90, 107, 109, 110, 125, 129, 138, 155, 168, 174, 175, 180, 197, 200, 203, 222, 249, 310, 341, 356, 364, 396, 410, 627, 647, 653, 745, 764, 769]}, "(0, ζ, 0)": {"ζ = 0": [0, 0, 0, 73, 80, 81, 102, 106, 111, 121, 132, 133, 143, 145, 155, 170, 174, 192, 203, 231, 262, 326, 343, 345, 355, 380, 405, 599, 626, 643, 726, 757, 796], "ζ = 1/2*": [49, 58, 75, 91, 93, 96, 100, 126, 131, 136, 139, 144, 152, 164, 172, 184, 185, 192, 203, 215, 259, 323, 346, 351, 359, 394, 402, 616, 636, 656, 745, 758, 780], "ζ = 1": [54, 63, 64, 85, 90, 107, 109, 110, 125, 129, 138, 155, 168, 174, 175, 180, 197, 200, 203, 222, 249, 310, 341, 356, 364, 396, 410, 627, 647, 653, 745, 764, 769]}, "(0, 0, ζ)": {"ζ = 0": [0, 0, 0, 73, 80, 81, 102, 106, 111, 117, 123, 134, 143, 145, 147, 165, 174, 191, 192, 215, 274, 318, 326, 343, 345, 405, 417, 599, 626, 643, 653, 787, 796], "ζ = 1/4*": [8, 9, 36, 73, 80, 81, 106, 106, 111, 117, 123, 133, 142, 145, 147, 166, 174, 192, 192, 214, 273, 317, 326, 343, 345, 405, 419, 599, 627, 643, 653, 783, 799], "ζ = 1/2": [12, 13, 52, 73, 80, 81, 107, 111, 114, 117, 120, 131, 142, 145, 147, 166, 175, 190, 192, 213, 273, 317, 325, 343, 345, 405, 421, 599, 627, 643, 652, 781, 801]}}, "density_of_states": {"bin_width_cm-1": 50, "percent_of_modes": [3, 16, 20, 16, 6, 3, 8, 6, 5, 0, 0, 0, 7, 3, 2, 6, 0]}, "mean_frequency_cm-1": 281, "mean_frequency_by_element_cm-1": {"Ba": 101, "Fe": 187, "As": 247, "O": 368}, "debye_temperature_of_the_mean_frequency_K": 539, "widest_gap_cm-1": 178, "branch_groups": [{"branches": 20, "range_cm-1": [0, 239], "kinetic_energy_percent": {"O": 38, "Ba": 30, "As": 21, "Fe": 11}}, {"branches": 1, "range_cm-1": [249, 282], "kinetic_energy_percent": {"Fe": 65, "O": 16, "As": 15}}, {"branches": 4, "range_cm-1": [310, 364], "kinetic_energy_percent": {"O": 86, "As": 13}}, {"branches": 2, "range_cm-1": [380, 421], "kinetic_energy_percent": {"O": 80, "As": 18}}, {"branches": 6, "range_cm-1": [599, 801], "kinetic_energy_percent": {"O": 86, "As": 14}}], "zero_point_energy_meV_per_atom": 52.2, "vibrational_free_energy_meV_per_atom": {"50 K": 52, "100 K": 49, "200 K": 33, "298 K": 9, "600 K": -103, "1000 K": -308}, "vibrational_entropy_J_per_K_mol_atoms": {"50 K": 3.0, "100 K": 9.1, "200 K": 19.6, "298 K": 27.3, "600 K": 42.9, "1000 K": 55.2}, "isochoric_heat_capacity_J_per_K_mol_atoms": {"50 K": 5.8, "100 K": 12.1, "200 K": 17.9, "298 K": 20.7, "600 K": 23.6, "1000 K": 24.4}, "isochoric_specific_heat_at_298_K_J_per_g_K": 0.395, "mean_on_site_force_constant_N_per_m": {"Ba": 98, "Fe": 131, "As": 438, "O": 178}, "rms_displacement_along_one_axis_at_298_K_Å": null, "rms_displacement_along_one_axis_at_0_K_Å": null, "rms_displacement_by_axis_at_298_K_Å": null}, "ground_state": {"method": "r²SCAN+U", "program": "dft", "energy_above_hull_meV_per_atom": 111, "magnetic_order": "ferromagnetic", "kind_of_order_is_decided_in_this_method": false}, "notes_on_the_results": {"notes": ["The optical frequencies at Γ are without the shift of the longitudinal modes, which takes none above the highest.", "The zone's boundary is listed only where a wave doubles the cell. The softest mode there has 48% of its kinetic energy on Ba, 26% on As and 17% on O, and moves the atoms mostly along a.", "A mode at Γ or on the zone's boundary is too soft, beside the calculation's noise, to be sure of its frequency or that it's real, so the displacements are unsettled and may be far off, and the sums at 50 to 200 K are less sure than the rest.", "The forces are those of its calculated ferromagnetic order at 0 K.", "The remaining notes are on the crystal's structure and ground state.", "The magnetic order is undecided, since the lowest states are too close to rank with confidence."]}, "run_times": {"this_property": ["r²SCAN+U single point (11 atoms, 128 k-points, spin-polarised): 29 s on 4 vCPUs (Intel Xeon).", "r²SCAN+U single point, 91 runs (spin-polarised): from 21 s (11 atoms, 128 k-points) to 1.8 min (22 atoms, 64 k-points) on 16 vCPUs, summing to 79 min.", "PBEsol+U single point, 4 runs (11 atoms, spin-polarised): from 5 s (36 k-points, light settings) to 13 s (48 k-points) on 4 vCPUs (Intel Xeon), summing to 36 s.", "PBEsol+U single point (11 atoms, 240 k-points, spin-polarised): 7 s on 16 vCPUs (AMD EPYC).", "PBEsol+U search for the lowest filling of the orbitals, 2 runs (11 atoms, 18 k-points, spin-polarised, light settings): 6 to 18 s each on 4 vCPUs (Intel Xeon).", "PBEsol+U relaxation (11 atoms, 48 k-points, spin-polarised, 8 steps): 37 s on 4 vCPUs (Intel Xeon).", "PBEsol+U single point with band energies, 2 runs (11 atoms, 240 k-points, spin-polarised): 15 s (bands at 82 k-points) and 18 s (bands at 107 k-points) on 16 vCPUs (AMD EPYC).", "PBEsol+U DFPT permittivity and Born charges with their ground state (11 atoms, 72 k-points, further k-points of its own for the field's response, spin-polarised): 61 s on 16 vCPUs (AMD EPYC).", "phonopy, phonon spectrum and thermal properties from given force constants (11 atoms): 3 s on 4 vCPUs (AMD EPYC).", "phonopy, phonon density of states from given force constants (11 atoms): 2 s on 4 vCPUs (AMD EPYC).", "phonopy, phonon dispersion from given force constants (11 atoms): 2 s on 4 vCPUs (AMD EPYC).", "Together these used 22 vCPU-hours."]}}